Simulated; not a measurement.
{"formula": "SrCaB5O9Cl·H2O", "space_group": "P1", "property": "band gap under pressure", "method": {"name": "r²SCAN, from cells of slightly less and more volume with the shape and atoms relaxed, at 0 K", "program": "dft", "known_error": "In our tests of r²SCAN on nine mostly stiff crystals without moments, the gap's dE/d ln V was on average 1.0 eV from the measured one and its dE/dP 7 meV per GPa, though a soft crystal's error per GPa can be many times that."}, "notes": ["The remaining notes are on the crystal's structure and ground state.", "The gap in r²SCAN is typically 20 to 30% too narrow, by our tests."], "structure": {"cell": {"a": 6.384, "b": 6.463, "c": 6.602, "alpha": 76.87, "beta": 61.28, "gamma": 60.75}, "sites": [["Sr", "1a", -0.0085, 0.0192, -0.0017], ["Ca", "1a", 0.6705, 0.5347, 0.4598], ["H", "1a", 0.1168, 0.4171, 1.0094], ["H", "1a", 0.8805, 0.5882, -0.0495], ["B", "1a", 0.1889, 0.4231, 0.4506], ["B", "1a", 0.3235, 0.0135, 0.3416], ["B", "1a", 0.5355, 0.9667, 0.89], ["B", "1a", 0.569, 0.0933, 0.4929], ["B", "1a", 0.9751, 0.8628, 0.5511], ["O", "1a", 0.1272, 0.2626, 0.4169], ["O", "1a", 0.2232, 0.853, 0.5085], ["O", "1a", 0.3546, 0.9812, 0.1133], ["O", "1a", 0.4194, 0.3521, 0.4667], ["O", "1a", 0.4331, 0.0264, 0.7319], ["O", "1a", 0.5803, 0.9601, 0.3308], ["O", "1a", 0.8051, 0.8834, 0.8151], ["O", "1a", 0.829, 0.062, 0.4409], ["O", "1a", 0.9358, 0.4496, 0.0447], ["O", "1a", 0.9959, 0.6497, 0.4811], ["Cl", "1a", 0.4663, 0.4813, 0.9254]], "relaxed_in": "r²SCAN", "starting_structure": "a measured one from the Crystallography Open Database"}, "values": {"gap_slope_with_pressure_meV_per_GPa": 67.9, "gap_slope_with_log_volume_eV": -5.57, "least_direct_gap_slope_with_log_volume_eV": -5.36, "hydrostatic_bulk_modulus_GPa": 82.1}, "ground_state": {"method": "r²SCAN", "program": "dft", "energy_above_hull_meV_per_atom": 0, "band_gap_eV": 6.08, "magnetic_order": "none"}, "notes_on_the_results": {"notes": ["With 2% less and more volume (steps of 0.02 in ln V), and the shape and atoms relaxed, the pressure changes by +1.72 and −1.56 GPa, which is a bulk modulus of 82.1 GPa. Each 1% of volume changes a by 0.22%, b by 0.40% and c by 0.42%, and the angles too.", "The r²SCAN gap changes by +113 meV when squeezed and by −110 meV when stretched, so dE/d ln V is −5.57 eV and dE/dP is 67.9 meV per GPa.", "The least direct gap changes by +107 meV when squeezed and by −107 meV when stretched, so its dE/d ln V is −5.36 eV and its dE/dP is 65.2 meV per GPa."]}, "run_times": {"this_property": ["r²SCAN relaxation in a fixed cell, 11 runs (20 atoms, 6×6×6 k-mesh): from 48 s (5 steps) to 2.0 min (8 steps) on 16 vCPUs (Intel Xeon), summing to 15 min.", "r²SCAN single point with band energies, 3 runs (20 atoms, 4×4×4 k-mesh, bands at 106 k-points): 14 to 41 s each on 16 vCPUs, summing to 84 s.", "Together these used 4.4 vCPU-hours."]}}